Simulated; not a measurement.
{"formula": "Ba5Au2Sn", "space_group": "I4/mcm", "property": "magnetic ground state among collinear orders", "method": {"name": "r²SCAN", "program": "dft", "known_error": "On metals with no moment on V to Ni or in an f shell in our tests, it told rightly whether a magnet has a net moment or is an antiferromagnet in 4 of 7, gave moments to 7 of 18 that have no magnetic order, and made weak magnets' moments several times too large. Its competing phases and elements may have used any of our builds. Put on one zero, their energies agreed within 0.13 meV per atom in nine of ten, but about one magnetic run in fifty ended in another state."}, "notes": ["The values with spin–orbit coupling rest on a further run, with no atom moved and the spins started along c. All the others leave it out."], "caution": "Some of these results are doubtful; see the notes after them.", "structure": {"cell": {"a": 8.943, "c": 15.824}, "sites": [["Ba", "4c", 0, 0, 0], ["Ba", "16l", 0.1698, 0.6698, 0.1411], ["Au", "8h", 0.3782, 0.8782, 0], ["Sn", "4a", 0, 0, 0.25]], "relaxed_in": "r²SCAN", "starting_structure": "a calculated one from the Alexandria database"}, "values": {"magnetic_order": "ferromagnetic", "kind_of_order_is_decided_in_this_method": false, "net_moment_μB_per_formula_unit": 0.28, "magnetisation_T": 0.01, "spin_polarisation_at_fermi_level_percent": -5, "with_spin_orbit": {"net_spin_moment_μB_per_formula_unit": 0.26}, "without_it_on_the_same_k_points": {"net_spin_moment_μB_per_formula_unit": 0.08}, "list_of_orders": [{"order": "parallel spins", "energy_meV_per_magnetic_atom": 0}, {"order": "no moments", "energy_meV_per_magnetic_atom": 7.3}]}, "ground_state": {"method": "r²SCAN", "program": "dft", "energy_above_hull_meV_per_atom": 27}, "notes_on_the_results": {"notes": ["By their coarse meshes of k-points, the list's energies can be several meV off.", "The polarisation is averaged over about 0.1 eV, and is negative since it favours the minority spin.", "The magnetic order is undecided, since no order with opposed spins was tried. The values are for parallel spins. The moment lies between the atoms. DFT often gives a metal weak moments that the real one lacks, so this one's may not be real.", "This is the lowest state found from two collinear starts. The list's distances and energies, per Ba or Sn atom, are from rougher runs with fewer k-points, on the structure relaxed from parallel spins. With the two compared states relaxed and with the full k-points, the best other state lies 6.7 meV per Ba or Sn atom higher.", "Its states at the Fermi level have no value with spin–orbit coupling, since the ground state and the further runs with it and without it don't all have the same net moment, which may or may not be the coupling's doing."]}}